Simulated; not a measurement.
{"guest": "Ge", "face": "Mo(110)", "about": "Ge in place of Mo, from the face inwards. That bears on whether it gathers at the face of a growing film of Mo, or is buried in it. The face was cut from the crystal with a = 3.15 Å.", "method": "Plane-wave PAW DFT in VASP 6.6.1, with its usual datasets at 450 eV. rev-vdW-DF2 made the structures, from the proposals of the learned potential PET-MAD. RPBE, BEEF-vdW and r²SCAN+rVV10 are single points on those, with all lengths scaled to each one's own lattice. The face is an ideal one, in a small cell with no other defect, and energies are electronic unless they say otherwise. The slab is Mo48, 11.1 Å thick with its lowest 16 atoms held, in a cell of 0.56 nm² by 24.6 Å. Its k-mesh is 3×3 for structures and 5×5 for energies, which are extrapolated from a Gaussian smearing of 0.2 eV, and have a dipole correction. The slab's runs have no spin, and each state was tested for a magnet from one start in rev-vdW-DF2. Against rev-vdW-DF2's, lengths are +0.9% in RPBE, +0.6% in BEEF-vdW, +0.0% in r²SCAN+rVV10. The guest is counted from solid Ge, and the atom that it replaces from solid Mo.", "search": "One Mo atom was replaced in each of 3 of its planes. At each site, PET-MAD relaxed 32 starts up to 1.5 Å off the site, and DFT the lowest one or two that stayed within 2.4 Å of it and left the other atoms on theirs. Any structure in which whole planes of the film had slid was set aside, even if lower, since these values are for the unfaulted film. The guest may be lower between the atoms, on top of the face, or where a neighbour has filled the site, none of which is sought here, and nor is any barrier.", "known_errors": ["Our check against measurements, mostly quoted ones, had only lone atoms in pure metals, with no halogen and only two on a lattice site. It added the interstitials' zero-point energies. For the deepest H's energy against the enthalpy of solution in the bulk, in 14 cases (H), rev-vdW-DF2 was off by a mean 0.11 eV (24% of their mean size), and by 21% in the changes between them, which met our mark. The first figure is 42% in RPBE, 52% in BEEF-vdW and 23% in r²SCAN+rVV10. For the face's state against the deepest, beside the enthalpy of segregation, in 15 cases (C, S, Si and H), rev-vdW-DF2 was off by a mean 0.29 eV (23% of their mean size), and by 56% in the changes between them, which missed our mark. The first figure is 25% in RPBE, 25% in BEEF-vdW and 30% in r²SCAN+rVV10. Those on a lattice site were off by 0.70 eV (50%) and 0.75 eV (79%), against measurements that we had marked beforehand as weak.", "In random samples, the differences between a case's states and tops moved by a mean 0.01 eV (1% of their mean size) and at most 0.10 eV, in 174 cases, with two more k-points each way in rev-vdW-DF2. Lone atoms' formation energies then moved by a mean 0.01 eV (1% of their mean size) and at most 0.14 eV, in 171 cases. The Bader charges' grid wasn't tested.", "Our DFT code, a second code with its own datasets, differed on the energies between states and tops by a mean 0.02 eV (1% of their mean size) and at most 0.14 eV, in 122 cases, and in r²SCAN+rVV10 by a mean 0.02 eV (1% of their mean size) and at most 0.15 eV, in 122 cases. It didn't repeat the formation energies.", "On lattice sites, a larger slab moved those differences in rev-vdW-DF2 by a mean 0.11 eV (13% of their mean size) and at most 0.53 eV, in 18 cases, and the formation energies by a mean 0.09 eV (5% of their mean size) and at most 0.59 eV, in 20 cases.", "Between the atoms, a larger slab moved those differences in rev-vdW-DF2 by a mean 0.08 eV (4% of their mean size) and at most 0.37 eV, in 9 cases, and the formation energies by a mean 0.05 eV (4% of their mean size) and at most 0.20 eV, in 9 cases.", "With three times the starts, on the same potential, 1 of 119 states and 1 of 15 tops were new or over 0.05 eV lower."], "sites": [{"site_under_the_outermost_atoms_Å": 0.0, "the_guest_lies": "in the site", "formation_energy_eV": {"rev-vdW-DF2": -1.54, "RPBE": -1.44, "BEEF-vdW": -1.49, "r²SCAN+rVV10": -1.65, "range": "0.21 eV, 14% of their mean size", "signs": "agree"}, "energy_over_that_at_4.4_Å_eV": {"rev-vdW-DF2": -1.59, "RPBE": -1.55, "BEEF-vdW": -1.58, "r²SCAN+rVV10": -1.65, "range": "0.10 eV, 6% of their mean size", "signs": "agree"}, "in_rev-vdW-DF2": {"move_off_the_site_Å": 0.22, "height_over_the_clean_face's_outermost_atoms_Å": 0.22, "nearest_neighbours_Å": {"Mo": [2.77, 2.77, 2.77, 2.77, 2.86, 2.86, 3.13, 3.13, 3.21, 3.22]}, "bader_charge_e": -0.48, "largest_move_of_a_film_atom_Å": 0.05, "it_and_its_neighbours_Å": "Ge 0.00 0.00 0.22; Mo -0.03 -2.76 -0.03; Mo -2.59 -0.95 -0.03; Mo 2.59 0.95 -0.03; Mo 0.03 2.76 -0.03; Mo 1.30 -0.92 -2.15; Mo -1.30 0.92 -2.15; Mo -2.55 1.80 0.01; Mo 2.55 -1.80 0.01; Mo -1.27 -1.80 -2.12; Mo 1.27 1.80 -2.12"}}, {"site_under_the_outermost_atoms_Å": 2.1, "the_guest_lies": "in the site", "formation_energy_eV": {"rev-vdW-DF2": 0.23, "RPBE": 0.29, "BEEF-vdW": 0.26, "r²SCAN+rVV10": 0.18, "range": "0.11 eV, 46% of their mean size", "signs": "agree"}, "energy_over_that_at_4.4_Å_eV": {"rev-vdW-DF2": 0.17, "RPBE": 0.17, "BEEF-vdW": 0.17, "r²SCAN+rVV10": 0.17, "range": "0.00 eV, 0% of their mean size", "signs": "agree"}, "in_rev-vdW-DF2": {"move_off_the_site_Å": 0.03, "height_over_the_clean_face's_outermost_atoms_Å": -2.15, "nearest_neighbours_Å": {"Mo": [2.7, 2.7, 2.74, 2.74, 2.76, 2.76, 2.76, 2.76, 3.05, 3.05, 3.13, 3.13, 3.14, 3.14]}, "bader_charge_e": -0.4, "largest_move_of_a_film_atom_Å": 0.07, "it_and_its_neighbours_Å": "Ge 0.00 0.00 -2.15; Mo -1.34 0.95 -0.01; Mo 1.34 -0.95 0.00; Mo -1.30 0.92 -4.39; Mo 1.30 -0.92 -4.39; Mo 0.01 2.76 -2.13; Mo 2.60 0.93 -2.13; Mo -2.60 -0.93 -2.13; Mo -0.01 -2.76 -2.13; Mo -1.29 -1.82 -0.07; Mo 1.29 1.82 -0.07; Mo 1.28 1.81 -4.35; Mo -1.28 -1.81 -4.35; Mo -2.56 1.81 -2.13; Mo 2.56 -1.81 -2.13"}}, {"site_under_the_outermost_atoms_Å": 4.4, "the_guest_lies": "in the site", "formation_energy_eV": {"rev-vdW-DF2": 0.06, "RPBE": 0.11, "BEEF-vdW": 0.09, "r²SCAN+rVV10": 0.0, "range": "0.11 eV, of values near zero", "signs": "too near zero to tell"}, "in_rev-vdW-DF2": {"move_off_the_site_Å": 0.05, "height_over_the_clean_face's_outermost_atoms_Å": -4.42, "nearest_neighbours_Å": {"Mo": [2.72, 2.72, 2.75, 2.75, 2.75, 2.75, 2.79, 2.79, 3.09, 3.09, 3.14, 3.14, 3.16, 3.16]}, "bader_charge_e": -0.44, "largest_move_of_a_film_atom_Å": 0.05, "it_and_its_neighbours_Å": "Ge 0.00 0.00 -4.42; Mo 1.31 -0.92 -6.62; Mo -1.31 0.92 -6.62; Mo 2.59 0.93 -4.38; Mo -0.01 -2.75 -4.38; Mo 0.01 2.75 -4.38; Mo -2.59 -0.93 -4.38; Mo -1.30 0.92 -2.13; Mo 1.30 -0.92 -2.13; Mo 1.28 1.81 -6.58; Mo -1.28 -1.81 -6.58; Mo -2.56 1.81 -4.37; Mo 2.56 -1.81 -4.37; Mo -1.28 -1.81 -2.16; Mo 1.28 1.80 -2.16"}}], "doubts": ["Some of these results are doubtful; see the notes after them."], "notes_on_the_results": {"doubts": ["The state at 2.1 Å may be a magnet, as its test with spin gave no usable energy."]}, "run_times": ["rev-vdW-DF2 single points on a crystal at several volumes in VASP, 2 runs (1 to 2 atoms): 353 to 756 s each on 16 vCPUs (AMD EPYC).", "RPBE single points on a crystal at several volumes in VASP, 2 runs (1 to 2 atoms): 25 to 40 s each on 16 vCPUs (AMD EPYC).", "BEEF-vdW single points on a crystal at several volumes in VASP, 2 runs (1 to 2 atoms): 414 to 420 s each on 16 vCPUs (AMD EPYC).", "r²SCAN+rVV10 single points on a crystal at several volumes in VASP, 2 runs (1 to 2 atoms): 94 to 207 s each on 16 vCPUs (AMD EPYC).", "a search with the learned potential PET-MAD, 4 runs (48 atoms): 31 to 63 s each on 16 vCPUs (AMD EPYC, Intel Xeon).", "rev-vdW-DF2 relaxation of a slab in VASP, with the learned potential PET-MAD choosing the steps, 5 runs (48 atoms): 887 to 1,024 s each on 16 vCPUs (AMD EPYC).", "rev-vdW-DF2 single point on a slab in VASP, with Bader's charges by critic2, 4 runs (48 atoms): 685 to 1,016 s each on 16 vCPUs (AMD EPYC).", "RPBE, BEEF-vdW and r²SCAN+rVV10 single points on a slab in VASP, 4 runs (48 atoms): 3,246 to 6,806 s each on 16 vCPUs (AMD EPYC).", "rev-vdW-DF2 test for spin in VASP, 4 runs (48 atoms): 1,354 to 4,777 s each on 16 vCPUs (AMD EPYC, Intel Xeon)."]}